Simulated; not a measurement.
{"material": "amorphous SiO₂/largely crystalline HfO₂ with an oxide layer of 50% Rb and 50% Tb", "family": "dipole layers between amorphous silica and largely crystalline hafnia", "design": {"dopant": "Rb", "codopant": "Tb", "share": 50}, "added_cations_1e14_per_cm2": {"Rb": 3.63, "Tb": 3.63}, "method": "Learned potentials made this structure. NEP89 quenched the two films, and PET-MAD relaxed them, and then, with every mass set to 25 u, melted the middle of the stack at 5000 K, held it at 3200 K for 4.5 ps, cooled it to 1400 K in 9 ps and then to 100 K, and relaxed it. r²SCAN in our DFT code at 500 eV (PAW, Γ point, dipole correction) then relaxed it for up to 12 steps, towards 0.12 eV/Å. Atoms tagged 0 stayed where the potentials put them, and those tagged 2 moved as one body. The undoped stacks' and crystalline oxides' values were calculated beforehand in our DFT code, with the same PAW files. A threshold shift is the vacuum step of a blank, which is the same stack with a layer of HfO₂, less this stack's. The learned potential is poor for open 4f shells, so it melted Y in place of Tb, and only the DFT relaxation tells the two apart. There Tb is trivalent, with its 4f electrons held in the core, so their levels are left out of the gap.", "check_against_measurements": "This method missed its check: for six elements, differences between mean shifts were 0.32 V off, where 0.25 was allowed and predicting no change gives 0.44. That supports a large change's direction, and not its size. The other quantities are unchecked. No measured shift was compared for Rb. No measured shift was compared for Tb.", "limits": "There is no silicon channel, gate metal or fixed charge, and the layer was put at the interface by hand. The potentials have no explicit long-range electrostatics. PET-MAD's energies favour large dipoles more than r²SCAN's do, so it probably exaggerates differences between layers. The slab's free faces can set its gap. The melt's height is fixed by an assumed volume for each oxide, which the added thickness mostly repeats.", "note": "This is one small glass. Its step scatters from glass to glass by 0.6 to 1.2 V, depending on the layer, so only the mean of many is a prediction. A state's shares are as our DFT code divides it among the atoms, and another division would give other shares.", "caution": "Some of these results are doubtful; see the notes after them.", "zero_of_the_shifts": "The blank only adds HfO₂ to HfO₂, which should shift nothing, yet its vacuum step lies 0.26 ± 0.05 V from that of the stack with no layer, for an unknown cause. So the zero of these shifts is unsure by about that much, and those from the blank were mostly more negative than the measured ones.", "threshold_shift_of_all_cells_V": {"mean": -1.155, "standard_error": 0.095, "cells": 125, "mean_from_the_stack_with_no_layer": -0.887}, "r2SCAN": {"vacuum_step_hafnia_less_silica_eV": -0.414, "slab_gap_eV": 3.831, "highest_filled_state_shares": {"O": 0.94, "Si": 0.03, "Hf": 0.0, "Tb": 0.01, "Rb": 0.02}, "lowest_empty_state_shares": {"O": 0.55, "Si": 0.05, "Hf": 0.14, "Tb": 0.06, "Rb": 0.21}, "threshold_shift_V": -1.509, "largest_force_left_eV_per_angstrom": 0.115, "dopants": {"Rb": {"effective_coordination_number": 6.62, "oxygen_bond_angstrom": 3.074, "share_of_its_oxygens_on_Si": 0.69, "share_of_its_oxygens_on_Hf": 0.31}, "Tb": {"effective_coordination_number": 6.15, "oxygen_bond_angstrom": 2.318, "share_of_its_oxygens_on_Si": 0.47, "share_of_its_oxygens_on_Hf": 0.53}}, "Si_O_Si_bridges": 45, "oxygens_on_one_Si": 7, "O_O_bonds": 0}, "structure_from_the_learned_potentials": {"cell_angstrom": [10.5, 10.5, 29.0], "elements": "O O O O O Si O Si O O O O Si O Si O Si O Si O O O O Si O Si Si Si O Si O O O Si O Si Si O Si Si O O Si O O Si O Si O O O O O O O Si Si O O O O Si O O O O O O Si O O Si O O O O Hf O Hf Hf Hf Hf O O O O O O O Hf O O O O O O Hf O Hf Hf O O O O O O Hf O O O O Hf O Hf O O O Hf O Hf O O O O Hf O O O O O Hf Hf Hf O O Hf Hf O O Hf O Hf Hf Hf Tb Tb O O Tb Rb O Rb O O Rb O Tb O Rb O", "tags": "1110100010101001100111111110100100011111110100100011001110100000010000101121112222212122212111212212111121221121212122222211221222121111121121121111111111111111", "positions_angstrom": [[3.973, 1.944, 10.274], [2.399, 7.68, 9.729], [6.415, 8.442, 10.788], [7.817, 4.798, 7.899], [0.518, 4.508, 11.781], [1.522, 1.25, 6.149], [5.402, 3.393, 7.642], [4.64, 0.647, 6.28], [5.793, 9.925, 12.676], [2.52, 8.545, 5.329], [4.128, 4.754, 9.647], [1.077, 5.396, 6.629], [4.436, 0.639, 9.399], [9.558, 6.74, 7.861], [8.636, 4.002, 6.743], [9.622, 0.947, 9.397], [2.002, 7.318, 11.248], [3.071, 0.876, 6.035], [10.462, 2.067, 8.502], [6.356, 7.399, 13.892], [1.818, 10.42, 14.088], [7.382, 6.726, 9.316], [5.191, 9.477, 15.142], [9.825, 5.743, 11.713], [9.837, 2.109, 11.689], [1.04, 9.487, 13.014], [6.22, 9.002, 13.967], [1.106, 8.886, 6.046], [5.85, 5.901, 11.291], [4.436, 5.568, 5.647], [0.708, 10.421, 5.586], [0.698, 2.972, 9.62], [4.964, 9.688, 5.646], [10.241, 6.297, 6.441], [1.336, 2.779, 5.543], [6.58, 9.944, 11.277], [4.36, 5.272, 11.16], [8.083, 0.078, 11.344], [3.608, 2.409, 11.852], [9.583, 0.621, 11.046], [3.174, 6.242, 11.692], [9.252, 5.148, 10.161], [2.011, 4.146, 6.175], [0.194, 10.157, 11.732], [1.316, 8.785, 7.673], [4.153, 4.334, 8.127], [1.989, 2.423, 11.881], [5.995, 3.208, 6.118], [0.04, 7.7, 5.663], [4.352, 5.691, 7.268], [0.462, 6.917, 11.362], [0.829, 8.192, 17.8], [7.597, 3.036, 6.012], [9.241, 5.176, 5.774], [3.172, 10.118, 9.358], [0.641, 3.041, 11.237], [7.04, 6.98, 10.87], [9.753, 3.099, 7.484], [5.814, 0.324, 10.182], [5.626, 4.54, 5.253], [3.855, 8.33, 7.568], [4.02, 8.399, 5.938], [4.667, 7.1, 5.202], [5.421, 1.825, 5.514], [1.115, 1.322, 7.694], [4.153, 1.644, 13.126], [2.792, 3.655, 7.529], [5.012, 0.698, 7.864], [2.661, 8.774, 8.59], [3.067, 4.83, 5.133], [4.3, 3.909, 12.022], [8.626, 5.834, 8.829], [5.964, 3.313, 19.374], [5.771, 1.466, 16.362], [2.211, 2.079, 23.865], [3.977, 5.679, 18.176], [3.902, 9.532, 19.779], [6.779, 8.683, 17.933], [7.461, 8.477, 23.438], [2.21, 5.891, 22.343], [0.461, 8.478, 23.441], [0.461, 3.226, 23.44], [7.461, 7.004, 22.05], [9.266, 0.38, 20.182], [0.46, 9.728, 21.856], [0.5, 0.239, 18.265], [0.462, 1.755, 22.051], [5.712, 7.332, 23.864], [0.461, 4.478, 21.858], [5.635, 7.1, 18.642], [9.209, 9.771, 23.812], [0.552, 5.695, 18.16], [2.23, 5.644, 20.189], [9.254, 1.062, 16.398], [9.21, 2.079, 23.864], [8.918, 3.264, 19.332], [3.962, 8.477, 23.442], [7.46, 1.754, 22.05], [5.488, 1.607, 18.334], [5.71, 5.89, 22.342], [7.406, 6.005, 18.241], [0.509, 2.836, 18.108], [5.656, 5.693, 20.22], [9.128, 8.699, 16.468], [2.21, 7.33, 23.867], [9.122, 8.407, 19.447], [5.71, 0.641, 22.34], [9.211, 7.33, 23.866], [5.644, 0.414, 20.17], [3.898, 8.146, 18.209], [3.959, 4.476, 21.859], [0.398, 9.392, 19.743], [7.46, 9.728, 21.854], [2.25, 6.926, 18.61], [3.959, 9.727, 21.857], [7.724, 9.512, 14.308], [2.208, 9.772, 23.815], [2.21, 0.642, 22.341], [0.461, 7.005, 22.051], [9.211, 0.642, 22.339], [5.71, 2.081, 23.865], [5.71, 4.522, 23.817], [3.923, 0.32, 18.244], [9.291, 5.607, 20.258], [7.46, 3.226, 23.441], [3.961, 1.754, 22.052], [3.863, 2.875, 18.092], [3.96, 7.003, 22.054], [7.458, 4.478, 21.857], [2.208, 4.521, 23.817], [7.521, 4.652, 19.764], [9.211, 5.891, 22.342], [7.4, 9.605, 19.711], [2.142, 1.143, 16.407], [7.459, 0.738, 18.387], [2.218, 1.641, 18.406], [3.96, 4.257, 19.638], [9.21, 4.52, 23.814], [2.217, 0.382, 20.175], [9.408, 1.534, 18.366], [5.711, 9.772, 23.814], [0.422, 4.304, 19.627], [9.38, 7.092, 17.638], [3.961, 3.226, 23.442], [3.848, 0.752, 15.054], [8.743, 7.368, 14.236], [5.692, 8.366, 20.169], [9.054, 6.079, 16.011], [0.424, 10.066, 16.031], [0.213, 3.834, 15.155], [2.138, 8.317, 20.07], [6.824, 4.345, 15.695], [9.411, 5.488, 13.274], [8.399, 6.967, 11.724], [3.593, 7.128, 14.498], [2.196, 8.548, 12.295], [7.366, 10.199, 16.334], [2.197, 3.187, 19.908], [7.052, 3.088, 10.385], [0.075, 8.654, 14.015]]}, "structure_after_r2SCAN": {"cell_angstrom": [10.5, 10.5, 29.0], "elements": "O O O O O Si O Si O O O O Si O Si O Si O Si O O O O Si O Si Si Si O Si O O O Si O Si Si O Si Si O O Si O O Si O Si O O O O O O O Si Si O O O O Si O O O O O O Si O O Si O O O O Hf O Hf Hf Hf Hf O O O O O O O Hf O O O O O O Hf O Hf Hf O O O O O O Hf O O O O Hf O Hf O O O Hf O Hf O O O O Hf O O O O O Hf Hf Hf O O Hf Hf O O Hf O Hf Hf Hf Tb Tb O O Tb Rb O Rb O O Rb O Tb O Rb O", "tags": "1110100010101001100111111110100100011111110100100011001110100000010000101121112222212122212111212212111121221121212122222211221222121111121121121111111111111111", "positions_angstrom": [[3.858, 2.031, 10.167], [2.368, 7.673, 9.715], [6.431, 8.572, 10.49], [7.817, 4.798, 7.899], [0.376, 4.52, 11.857], [1.522, 1.25, 6.149], [5.402, 3.393, 7.642], [4.64, 0.647, 6.28], [5.552, 9.824, 12.441], [2.52, 8.545, 5.329], [4.11, 4.811, 9.63], [1.077, 5.396, 6.629], [4.392, 0.702, 9.375], [9.558, 6.74, 7.861], [8.636, 4.002, 6.743], [9.575, 0.973, 9.358], [1.953, 7.32, 11.232], [3.071, 0.876, 6.035], [10.462, 2.067, 8.502], [6.186, 7.496, 13.883], [1.767, 10.523, 13.948], [7.345, 6.702, 9.239], [5.049, 9.686, 14.992], [9.722, 5.789, 11.7], [9.802, 2.114, 11.676], [1.011, 9.56, 12.899], [6.019, 9.098, 13.826], [1.106, 8.886, 6.046], [5.792, 6.055, 11.254], [4.436, 5.568, 5.647], [0.708, 10.421, 5.586], [0.661, 2.997, 9.631], [4.964, 9.688, 5.646], [10.241, 6.297, 6.441], [1.336, 2.779, 5.543], [6.515, 10.008, 11.173], [4.34, 5.343, 11.138], [8.022, 0.14, 11.319], [3.589, 2.479, 11.767], [9.53, 0.645, 10.996], [3.105, 6.236, 11.692], [9.214, 5.167, 10.17], [2.011, 4.146, 6.175], [0.188, 10.187, 11.589], [1.316, 8.785, 7.673], [4.153, 4.334, 8.127], [1.975, 2.552, 11.88], [5.995, 3.208, 6.118], [0.04, 7.7, 5.663], [4.352, 5.691, 7.268], [0.413, 6.913, 11.361], [0.622, 8.709, 17.495], [7.597, 3.036, 6.012], [9.241, 5.176, 5.774], [3.172, 10.123, 9.352], [0.586, 3.082, 11.252], [6.99, 7.1, 10.752], [9.753, 3.099, 7.484], [5.787, 0.517, 10.168], [5.626, 4.54, 5.253], [3.855, 8.33, 7.568], [4.02, 8.399, 5.938], [4.667, 7.1, 5.202], [5.421, 1.825, 5.514], [1.115, 1.322, 7.694], [4.169, 1.648, 12.969], [2.792, 3.655, 7.529], [5.012, 0.698, 7.864], [2.661, 8.774, 8.59], [3.067, 4.83, 5.133], [4.343, 3.955, 11.967], [8.626, 5.834, 8.829], [5.747, 3.834, 19.009], [5.606, 1.896, 16.0], [1.995, 2.619, 23.487], [3.747, 6.203, 17.797], [3.694, 10.075, 19.399], [6.556, 9.218, 17.61], [7.245, 9.017, 23.06], [1.993, 6.43, 21.965], [0.244, 9.018, 23.063], [0.245, 3.766, 23.062], [7.245, 7.544, 21.672], [9.06, 0.916, 19.82], [0.244, 10.268, 21.478], [0.29, 0.744, 17.933], [0.245, 2.295, 21.673], [5.495, 7.872, 23.486], [0.245, 5.018, 21.48], [5.418, 7.63, 18.282], [8.992, 10.311, 23.434], [0.408, 6.193, 17.824], [2.033, 6.165, 19.84], [9.064, 1.468, 16.055], [8.993, 2.619, 23.486], [8.683, 3.786, 18.937], [3.745, 9.016, 23.064], [7.243, 2.294, 21.672], [5.295, 2.124, 17.963], [5.494, 6.43, 21.964], [7.19, 6.562, 17.908], [0.288, 3.335, 17.77], [5.43, 6.218, 19.84], [8.9, 9.027, 16.174], [1.994, 7.87, 23.489], [8.903, 8.937, 19.13], [5.493, 1.181, 21.962], [8.994, 7.87, 23.488], [5.399, 0.956, 19.781], [3.681, 8.68, 17.839], [3.742, 5.016, 21.481], [0.185, 9.901, 19.402], [7.244, 10.267, 21.477], [2.055, 7.455, 18.297], [3.742, 10.266, 21.479], [7.52, 9.698, 14.008], [1.992, 10.312, 23.437], [1.993, 1.181, 21.963], [0.244, 7.545, 21.673], [8.994, 1.182, 21.961], [5.494, 2.621, 23.487], [5.493, 5.062, 23.439], [3.726, 0.822, 17.787], [9.082, 6.149, 19.838], [7.244, 3.766, 23.063], [3.744, 2.294, 21.674], [3.659, 3.383, 17.725], [3.744, 7.543, 21.676], [7.242, 5.017, 21.479], [1.991, 5.061, 23.44], [7.293, 5.163, 19.387], [8.994, 6.431, 21.964], [7.185, 10.122, 19.357], [1.868, 1.668, 16.052], [7.254, 1.245, 18.039], [2.005, 2.163, 18.041], [3.757, 4.778, 19.26], [8.994, 5.06, 23.436], [2.039, 0.922, 19.793], [9.19, 2.032, 18.012], [5.495, 10.312, 23.436], [0.215, 4.806, 19.272], [9.171, 7.468, 17.404], [3.744, 3.766, 23.064], [3.695, 0.996, 14.984], [8.609, 7.616, 14.095], [5.466, 8.891, 19.815], [8.94, 6.358, 15.841], [0.23, 10.407, 15.792], [0.21, 4.063, 14.973], [1.946, 8.852, 19.736], [6.9, 4.592, 14.816], [9.128, 5.546, 13.191], [8.344, 7.127, 11.61], [3.408, 7.328, 14.62], [2.157, 8.574, 12.242], [7.187, 10.627, 15.984], [1.991, 3.717, 19.532], [7.036, 3.112, 10.424], [-0.009, 8.782, 13.869]]}, "notes_on_the_results": {"known_limit": "Where our DFT code holds a lanthanide's 4f shell in the core, it uses pslibrary's PAW files with an added f projector. That projector was set by agreement with VASP, so a repeat in VASP isn't wholly independent. "}, "run_times": ["melt and quench of 2 cells with the learned potential PET-MAD, 64 runs (160 atoms): 2,003 to 4,885 s each on 4 vCPUs (AMD EPYC, Intel Xeon).", "r²SCAN relaxation in our DFT code, 125 runs (160 atoms): 117 to 984 s each on 16 vCPUs (AMD EPYC, Intel Xeon).", "HSE06 single point in our DFT code, 4 runs (160 atoms): 508 to 634 s each on 16 vCPUs (AMD EPYC)."]}